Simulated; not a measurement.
{"formula": "Ta3VMo2", "space_group": "P4/mmm", "property": "Bader charges", "method": {"name": "r²SCAN, with Bader's analysis of the density", "program": "our DFT code", "known_error": "In our tests on over 100 crystals, our DFT code's and VASP's mean charges of an element differed by 0.01 e in the median, and by about 0.3 e at most, in perchlorates, where our DFT code's match a calculation with all the electrons."}, "notes": ["Sites are numbered by element in the order of the structure's list, and are given only where an element's atoms differ by 0.05 e or more.", "A Bader charge is not an oxidation state: in a salt it's usually smaller, and in an alloy it also counts how the atoms share the space.", "Our own script averages the atoms' charges, and gives any maximum of the density on a bond between two like atoms of a non-metal or metalloid to those atoms.", "Electrons between the atoms, as in an electride, count as an atom's unless the density has a maximum there.", "The values leave out spin–orbit coupling.", "The remaining notes are on the crystal's structure and ground state.", "A non-collinear magnetic order, of which none was calculated, may be lower.", "r²SCAN can give a metal moments that are too large, or that the real one lacks, and can choose the wrong order."], "structure": {"cell": {"a": 3.217, "c": 9.584}, "sites": [["Ta", "1a", 0, 0, 0], ["Ta", "2g", 0, 0, 0.3317], ["V", "1d", 0.5, 0.5, 0.5], ["Mo", "2h", 0.5, 0.5, 0.1695]], "relaxed_in": "r²SCAN", "starting_structure": "a calculated one from the Alexandria database"}, "values": {"mean_charges_e": {"Ta": 0.33, "V": 0.27, "Mo": -0.63}, "charges_of_unlike_sites_e": {"Ta1": 0.57, "Ta2": 0.21}, "mean_basin_volumes_Å3": {"Ta": 16.7, "V": 13.2, "Mo": 17.9}}, "ground_state": {"method": "r²SCAN", "program": "our DFT code", "energy_above_hull_meV_per_atom": 44, "magnetic_order": "antiferromagnetic"}, "run_times": {"this_property": ["Our DFT code, r²SCAN single point with Bader charges (12 atoms, 512 k-points, spin-polarised): 50 s on 16 vCPUs (Intel Xeon)."]}}